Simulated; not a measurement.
{"formula": "C22H36N6NiO2S4", "space_group": "P-1", "property": "relaxed structure and formation energy", "method": {"name": "r²SCAN+rVV10", "program": "dft", "known_error": "On molecular and organic crystals with hydrogen in our tests, none with a Hubbard U, it put 14 formation energies 0.1 eV per atom below their measured enthalpies, and made volumes 5% too small, on average. Its competing phases and elements may have used any of our builds. Put on one zero, their energies agreed within 0.13 meV per atom in nine of ten, but about one magnetic run in fifty ended in another state."}, "notes": ["DFT took every step of the relaxation. No distortion of lower symmetry was looked for, except any that an order of spins or orbitals brings, so the crystal may be unstable against one.", "The hull is built from a list of measured and predicted phases of these elements, in the same method. Most of those were relaxed by a learned potential and then loosely by DFT, which in a few left the potential's cell as it was.", "In our tests the cohesive energies of 22 transition metals missed by 0.4 eV per atom on average, and a compound carries its elements' errors in proportion.", "The formation energy leaves out zero-point energy, which matters with so much hydrogen, and in our tests those of compounds rich in N–H bonds lay 0.06 to 0.19 eV per atom below their measured enthalpies.", "The cohesive energy is relative to free atoms, and not to free molecules.", "An organic compound can lie far above the hull and still keep, since its bonds change only over high barriers.", "The groups are judged by their atoms' distances, and leave out bonds to metals.", "A label such as N1 counts that element's sites, in the structure's order.", "The formation energy is relative to N₂ molecules, H₂ molecules, ferromagnetic fcc Ni, graphite, O₂ molecules and orthorhombic S₈.", "Our list of phases has no other structure of this formula, so none was compared."], "caution": "Some of these results are doubtful; see the notes after them.", "values": {"formation_energy_eV_per_atom": -0.18, "energy_above_hull_meV_per_atom": 136, "cohesive_energy_eV_per_atom": 4.48, "band_gap_eV": 1.33, "gap_is_direct": false, "least_direct_gap_eV": 1.38, "density_g_per_cm3": 1.52, "volume_Å3_per_atom": 9.27, "magnetic_order": "none", "covalent_groups_of_non_metals_per_formula_unit": {"C3H7NO": 2, "C8H11N2S2": 2}, "dimensions_of_bonding": 0, "is_polar": false, "nearest_neighbours_Å": {"N–H": 1.06, "H–C": 1.09, "C–O": 1.24, "N–C": 1.32, "C–S": 1.7, "Ni–S": 2.15}, "neighbours": {"N1": "3 C (1 at 1.33 and 2 at 1.45 Å)", "N2": "2 C at 1.32 and 1.35 Å (120° apart)", "N3": "1 H at 1.06 Å and 2 C at 1.34 and 1.36 Å (C–N–C 123°)", "H1, H2, H3, H4, H5, H6, H7, H8, H9, H10, H11, H12, H13, H14, H15, H17 and H18": "1 C at 1.09 to 1.10 Å", "H16": "1 N at 1.06 Å, facing 1 O at 1.62 Å (N–H···O 175°)", "Ni": "4 S (2 at 2.15 and 2 at 2.16 Å) [NiS₄ square]", "C1 and C4": "2 H at 1.09 Å (106° apart) and 2 C at 1.49 to 1.53 Å (C–C–C 111 to 112°)", "C2 and C5": "3 H at 1.09 Å and 1 C at 1.53 Å", "C3 and C8": "3 H at 1.09 Å and 1 N at 1.45 Å", "C6 and C9": "1 N at 1.35 to 1.36 Å and 2 C at 1.39 to 1.50 Å", "C7 and C11": "1 N at 1.32 to 1.34 Å, 1 C at 1.42 Å (N–C–C 116 to 122°) and 1 S at 1.70 to 1.73 Å", "C10": "1 H at 1.10 Å, 1 O at 1.24 Å and 1 N at 1.33 Å (O–C–N 124°)", "O": "1 C at 1.24 Å", "S1 and S2": "1 C at 1.70 to 1.73 Å and 1 Ni at 2.15 to 2.16 Å (C–S–Ni 103 to 104°)"}, "lowest_mixture_of_other_formulas": [{"formula": "(NH4)2S", "space_group": "Fm-3m", "share_of_atoms": 0.413, "formation_energy_eV_per_atom": -0.377, "structure_is_from": "OQMD"}, {"formula": "C", "share_of_atoms": 0.279}, {"formula": "CH4", "space_group": "I-43m", "share_of_atoms": 0.153, "formation_energy_eV_per_atom": -0.258, "structure_is_from": "the Materials Project"}, {"formula": "NH3·H2O", "space_group": "Pbca", "share_of_atoms": 0.066, "formation_energy_eV_per_atom": -0.675}, {"formula": "H2O", "space_group": "R-3", "share_of_atoms": 0.056, "formation_energy_eV_per_atom": -1.067, "structure_is_from": "the Materials Project"}, {"formula": "Ni3S4", "space_group": "Fd-3m", "share_of_atoms": 0.033, "formation_energy_eV_per_atom": -0.506, "structure_is_from": "the Materials Project"}], "energy_above_that_mixture_meV_per_atom": 136}, "structure": {"cell": {"a": 8.043, "b": 9.01, "c": 10.463, "alpha": 75.1, "beta": 64.55, "gamma": 88.66}, "sites": [["N", "2i", 0.3163, 0.6226, 0.5462], ["N", "2i", 0.4251, 0.082, 0.244], ["N", "2i", 0.4638, 0.7743, 0.0458], ["H", "2i", -0.0191, 0.229, 0.52], ["H", "2i", 0.0298, 0.2243, 0.2682], ["H", "2i", 0.0981, 0.4709, 0.5821], ["H", "2i", 0.052, 0.0427, 0.3669], ["H", "2i", 0.1019, 0.2763, 0.0454], ["H", "2i", 0.1077, 0.4919, 0.7432], ["H", "2i", 0.1581, 0.5639, 0.9648], ["H", "2i", 0.1817, 0.3515, 0.3859], ["H", "2i", 0.2147, 0.4976, 0.1142], ["H", "2i", 0.2017, 0.1666, 0.4856], ["H", "2i", 0.2634, 0.38, 0.6372], ["H", "2i", 0.2928, 0.3311, 0.8741], ["H", "2i", 0.2764, 0.7314, 0.7107], ["H", "2i", 0.4768, 0.8034, 0.5434], ["H", "2i", 0.3921, 0.5538, 0.9323], ["H", "2i", 0.4158, 0.7119, 0.1576], ["H", "2i", 0.4629, 0.7837, 0.3511], ["H", "2i", 0.4715, 0.6224, 0.6642], ["Ni", "1a", 0, 0, 0], ["C", "2i", 0.1159, 0.1619, 0.3166], ["C", "2i", 0.1203, 0.2318, 0.4337], ["C", "2i", 0.1897, 0.4833, 0.6316], ["C", "2i", 0.244, 0.3309, 0.9891], ["C", "2i", 0.2521, 0.4961, 1.001], ["C", "2i", 0.306, 0.1602, 0.1986], ["C", "2i", 0.3405, 0.8506, 0.0058], ["C", "2i", 0.3893, 0.6989, 0.6207], ["C", "2i", 0.3599, 0.2345, 0.0511], ["C", "2i", 0.3714, 0.6753, 0.402], ["C", "2i", 0.4037, 0.924, 0.853], ["O", "2i", 0.3264, 0.6102, 0.3284], ["S", "2i", 0.1195, 0.8558, 0.1306], ["S", "2i", 0.2459, 0.0187, 0.7977]], "relaxed_in": "r²SCAN+rVV10", "before_relaxation": {"source": "a measured one from the Crystallography Open Database", "space_group": "P-1", "cell": {"a": 8.116, "b": 9.106, "c": 10.794, "alpha": 72.09, "beta": 68.35, "gamma": 88.22}, "sites": [["N", "2i", 0.309, 0.6377, 0.5297], ["N", "2i", 0.4566, 0.079, 0.2333], ["N", "2i", 0.4645, 0.772, 0.0437], ["H", "2i", 0.0462, 0.2106, 0.4804], ["H", "2i", 0.0778, 0.2074, 0.2612], ["H", "2i", 0.1013, 0.487, 0.5842], ["H", "2i", 0.1071, 0.046, 0.3493], ["H", "2i", 0.1281, 0.2801, 0.0408], ["H", "2i", 0.1629, 0.4725, 0.7071], ["H", "2i", 0.1761, 0.55, 0.9509], ["H", "2i", 0.2075, 0.3246, 0.3673], ["H", "2i", 0.2229, 0.4931, 0.0839], ["H", "2i", 0.2384, 0.1635, 0.4547], ["H", "2i", 0.2718, 0.4068, 0.5875], ["H", "2i", 0.2799, 0.328, 0.8931], ["H", "2i", 0.2868, 0.6844, 0.7047], ["H", "2i", 0.3019, 0.8321, 0.5802], ["H", "2i", 0.3736, 0.5413, 0.9357], ["H", "2i", 0.4366, 0.7189, 0.1423], ["H", "2i", 0.4426, 0.7835, 0.3423], ["H", "2i", 0.4697, 0.7469, 0.5829], ["Ni", "1a", 0, 0, 0], ["C", "2i", 0.155, 0.1504, 0.3037], ["C", "2i", 0.1615, 0.2189, 0.4102], ["C", "2i", 0.2027, 0.49, 0.6085], ["C", "2i", 0.2468, 0.3272, 0.9883], ["C", "2i", 0.2552, 0.492, 0.9894], ["C", "2i", 0.3337, 0.157, 0.1886], ["C", "2i", 0.3371, 0.8479, 0.0056], ["C", "2i", 0.3436, 0.7311, 0.6061], ["C", "2i", 0.3708, 0.2332, 0.0492], ["C", "2i", 0.3766, 0.6823, 0.3911], ["C", "2i", 0.3837, 0.9242, 0.8599], ["O", "2i", 0.3634, 0.6071, 0.3173], ["S", "2i", 0.1312, 0.8505, 0.1268], ["S", "2i", 0.2241, 0.0217, 0.8051]]}}, "measured": ["The calculation began from the structure of COD 4327431 (Inorganic Chemistry, 2004, doi:10.1021/ic049621+)."], "notes_on_the_results": {"notes": ["The crystal's relaxation moved far from the starting structure.", "Its volume ends 6% smaller than in the measured structure from which it began. The calculation leaves out thermal and zero-point expansion.", "The strongest bonds, judged by their lengths, form separate NiC₁₆N₄H₂₂S₄ and C₃H₇ON groups, and the shortest contact between those is H–O at 1.62 Å. Between atoms other than H it is N–O at 2.68 Å.", "Started from a learned potential's guess instead, DFT ends with 68 of the 71 atoms over 0.15 Å from the places that are given, by up to 1.68 Å for H, in a cell that is strained by up to 13%. That is 7 meV lower for all 71 atoms together, though on another k-mesh.", "No moments survive from a start with parallel spins.", "Other spin states of Ni were relaxed from the one that is given, of a net 0 μB per Ni, with any net moment held. They kept its symmetry, so another distortion could lower them. The state of 2 μB lies 861 meV per Ni higher, and has no gap, so it may well need such a distortion.", "The band gap is indirect, from the zone-boundary point k = (0.5, 0, 0.5) to the zone-boundary point k = (0, 0.5, 0.5). The least direct gap lies at the zone-boundary point k = (0.5, 0, 0.5). Here k is in the reciprocal axes of the conventional cell.", "In our tests on crystals of molecules, so narrow a gap in r²SCAN+rVV10 was typically 40 to 50% narrower than HSE06's."]}, "run_times": {"relaxation_and_ground_state": ["The learned potential PET-OMat, first guess at the structure, which DFT may not use (71 atoms): 89 s on 4 vCPUs (AMD EPYC).", "r²SCAN+rVV10 single point, 3 runs (71 atoms, spin-polarised): from 12 s (18 k-points) to 37 s (64 k-points) on 16 vCPUs (AMD EPYC), summing to 64 s.", "r²SCAN+rVV10 relaxation, 10 runs (71 atoms): from 9 s (18 k-points, 2 steps) to 1.9 min (64 k-points, spin-polarised, 2 steps) on 16 vCPUs, summing to 9.2 min.", "r²SCAN+rVV10 single point with band energies, 2 runs (71 atoms, 18 k-points): 12 s (bands at 30 k-points) and 28 s (bands at 76 k-points) on 16 vCPUs (AMD EPYC).", "Together these used 3.0 vCPU-hours."]}}